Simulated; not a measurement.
{"formula": "Mg2TaWO6", "space_group": "R3", "property": "Bader charges", "method": {"name": "r²SCAN+U (U = 3 eV on W), with Bader's analysis of the density", "program": "our DFT code", "known_error": "In our tests on over 100 crystals, our DFT code's and VASP's mean charges of an element differed by 0.01 e in the median, and by about 0.3 e at most, in perchlorates, where our DFT code's match a calculation with all the electrons."}, "notes": ["A Bader charge is not an oxidation state: in a salt it's usually smaller, and in an alloy it also counts how the atoms share the space.", "Our own script averages the atoms' charges, and gives any maximum of the density on a bond between two like atoms of a non-metal or metalloid to those atoms.", "The values leave out spin–orbit coupling.", "The remaining notes are on the crystal's structure and ground state.", "The gap in r²SCAN+U may be too narrow, but a U on Mo or W can also open a gap in a crystal that is really a metal.", "The magnetic orders were compared without spin–orbit coupling, which is strong on W, and can change which is lowest.", "r²SCAN+U can choose the wrong magnetic order, or give one to a crystal that really has none."], "caution": "The crystal's structure or ground state is in some doubt; see the notes after the results.", "values": {"mean_charges_e": {"Mg": 1.76, "Ta": 3.0, "W": 2.05, "O": -1.43}, "mean_basin_volumes_Å3": {"Mg": 4.8, "Ta": 9.0, "W": 13.2, "O": 13.3}}, "structure": {"cell": {"a": 5.23, "c": 14.097}, "sites": [["Mg", "3a", 0, 0, 0], ["Mg", "3a", 0, 0, 0.4964], ["Ta", "3a", 0, 0, 0.2049], ["W", "3a", 0, 0, 0.7041], ["O", "9b", 0.0282, 0.6885, 0.2732], ["O", "9b", 0.0404, 0.3709, 0.7778]], "relaxed_in": "r²SCAN+U (U = 3 eV on W)", "starting_structure": "a calculated one from the Alexandria database"}, "ground_state": {"method": "r²SCAN+U", "program": "our DFT code", "energy_above_hull_meV_per_atom": 113, "magnetic_order": "antiferromagnetic"}, "notes_on_the_results": {"notes": ["The remaining notes are on the crystal's structure and ground state.", "Learned potentials relaxed some other structures of this formula and put them higher, and DFT didn't calculate them, so one may still be lower.", "The lowest calculated mixture of competing phases rests on the fitted energy of W, with which that metal's compounds are usually off by 0.1 eV for each of its atoms, and seldom by over 0.3. Alloys and other metal-rich compounds of W are left out in r²SCAN+U, and one of them might lower the mixture."]}, "run_times": {"this_property": ["Our DFT code, r²SCAN+U single point with Bader charges (20 atoms, 196 k-points, spin-polarised): 34 s on 16 vCPUs (AMD EPYC)."]}}